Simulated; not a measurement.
{"formula": "Sr2Pt2ZnAl", "space_group": "Ibam", "property": "relaxed structure and formation energy", "method": {"name": "r²SCAN", "program": "our DFT code", "known_error": "On alloys and other crystals with few anions or none in our tests, it missed measured formation enthalpies by 0.05 eV per atom and volumes by 1.5% on average. Its competing phases and elements may have used any of our builds. Put on one zero, their energies agreed within 0.13 meV per atom in nine of ten, but about one magnetic run in fifty ended in another state."}, "notes": ["A learned potential took the relaxation's first steps, and DFT finished it. No distortion of lower symmetry was looked for, except any that an order of spins or orbitals brings, so the crystal may be unstable against one.", "The values with spin–orbit coupling rest on a further run, with no atom moved. All the others leave it out. In our tests on six compounds, our DFT code and VASP differed by 0.01 eV per atom on average in the coupling's effect on the formation energy.", "The hull is built from a list of measured and predicted phases of these elements, in the same method. Most of those were relaxed by a learned potential and then loosely by DFT, which in a few left the potential's cell as it was.", "In our tests the cohesive energies of 22 transition metals missed by 0.4 eV per atom on average, and a compound carries its elements' errors in proportion.", "The states at the Fermi level are averaged over about 0.1 eV.", "The formation energy is relative to fcc Sr (ferromagnetic in r²SCAN, unlike the real metal; the moments lower that metal by about 8 meV per Sr atom), fcc Pt, hcp Zn and fcc Al.", "Our list of phases has no other structure of this formula, so none was compared."], "values": {"formation_energy_eV_per_atom": -0.849, "energy_above_hull_meV_per_atom": 14, "cohesive_energy_eV_per_atom": 4.18, "band_gap_eV": 0.0, "states_at_fermi_level_per_eV_per_atom": 0.44, "unenhanced_sommerfeld_coefficient_mJ_per_K2_per_mol_of_atoms": 1.04, "density_g_per_cm3": 7.86, "volume_Å3_per_atom": 23.15, "magnetic_order": "none", "formation_energy_with_spin_orbit_eV_per_atom": -0.827, "band_gap_with_spin_orbit_eV": 0.0, "states_at_fermi_level_with_spin_orbit_per_eV_per_atom": 0.42, "dimensions_of_bonding": 3, "is_polar": false, "nearest_neighbours_Å": {"Pt–Al": 2.52, "Pt–Zn": 2.62, "Sr–Pt": 3.26}, "neighbours": {"Sr": "6 Pt at 3.26 to 3.81 Å, 2 Zn at 3.28 Å, 2 Al at 3.32 Å and 4 Sr (2 at 3.85 and 2 at 3.86 Å)", "Pt": "2 Al at 2.52 Å, 2 Zn at 2.62 Å and 5 Sr at 3.26 to 3.43 Å", "Zn": "4 Pt at 2.62 Å, 2 Al at 3.09 Å, 2 Zn at 3.10 Å and 4 Sr at 3.28 Å", "Al": "4 Pt at 2.52 Å, 2 Zn at 3.09 Å, 2 Al at 3.10 Å and 4 Sr at 3.32 Å [distorted cuboctahedron]"}, "shortest_distances_of_other_pairs_Å": {"Pt–Pt": 3.97}, "lowest_mixture_of_other_formulas": [{"formula": "SrPtAl", "space_group": "P4/nmm", "share_of_atoms": 0.5, "formation_energy_eV_per_atom": -0.947, "structure_is_from": "Alexandria"}, {"formula": "SrPtZn", "space_group": "P6_3/mmc", "share_of_atoms": 0.5, "formation_energy_eV_per_atom": -0.778, "structure_is_from": "Alexandria"}], "energy_above_that_mixture_meV_per_atom": 14}, "structure": {"cell": {"a": 6.186, "b": 14.471, "c": 6.206}, "sites": [["Sr", "8j", 0.2425, 0.1706, 0], ["Pt", "8j", 0.2365, 0.4074, 0], ["Zn", "4a", 0, 0, 0.25], ["Al", "4b", 0.5, 0, 0.25]], "relaxed_in": "r²SCAN", "before_relaxation": {"source": "a calculated one from the Alexandria database", "space_group": "Ibam", "cell": {"a": 6.192, "b": 14.632, "c": 6.251}, "sites": [["Sr", "8j", 0.2416, 0.1703, 0], ["Pt", "8j", 0.2337, 0.4054, 0], ["Zn", "4a", 0, 0, 0.25], ["Al", "4b", 0.5, 0, 0.25]]}}, "notes_on_the_results": {"notes": ["No lower state came from starting with parallel spins."]}, "run_times": {"relaxation_and_ground_state": ["The learned potential PET-MAD, first guess at the structure, which DFT may not use (12 atoms): 11 s on 4 vCPUs (AMD EPYC).", "Our DFT code, r²SCAN single point, 4 runs (12 atoms): from 14 s (120 k-points, light settings) to 24 s (120 k-points, spin-polarised, light settings) on 4 vCPUs (AMD EPYC), summing to 72 s.", "Our DFT code, r²SCAN single point (12 atoms, 320 k-points): 10 s on 16 vCPUs (AMD EPYC).", "Our DFT code, r²SCAN relaxation, 2 runs (12 atoms): 13 s (147 k-points, 6 steps) and 18 s (320 k-points, 5 steps) on 16 vCPUs (AMD EPYC).", "Our DFT code, r²SCAN single point with band energies (12 atoms, 160 k-points, bands at 169 k-points): 17 s on 16 vCPUs (AMD EPYC).", "Our DFT code, r²SCAN single point with density of states (12 atoms, 64 k-points, 512-point k-mesh for the density of states): 19 s on 16 vCPUs (AMD EPYC).", "Our DFT code, r²SCAN+SOC single point with density of states (12 atoms, 64 k-points, 512-point k-mesh for the density of states): 33 s on 16 vCPUs (AMD EPYC).", "Together these used 35 vCPU-minutes."]}}